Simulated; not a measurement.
{"molecule": "ScCl2(NHMe)", "what": "How dichloro(methylamido)scandium ionises, takes up an electron and breaks into ions, in the gas", "formula": "CH4Cl2NSc", "ligands": {"NHMe": "methylamido"}, "about": "Each species is calculated as one molecule in vacuum, in its lowest form found. Molecules are chosen to fill series, and some have never been made.", "series": ["The ions of MCl2(NHMe), in the gas", "The ions of ScCl2X, in the gas", "The ions of ScCl₃₋ₙ(NHMe)ₙ, in the gas", "Ions by the loss of Cl from MCl2(NHMe), in the gas", "Ions by the loss of Cl from ScCl2X, in the gas", "Ions by the loss of NHMe from MCl2(NHMe), in the gas", "Ions by the loss of X from ScCl2X, in the gas"], "method": {"program": "PySCF 2.15.1, with density fitting. Our own code converges most of its orbitals, by direct minimisation, moves the atoms, and does some of its sums in a faster order.", "structures": "Relaxed in ωB97X-D3(BJ) and def2-TZVP (def2-SVP on C and H past 12 atoms), with core potentials beyond Kr, and with diffuse s and p functions for an anion. Differences of its forces gave the harmonic vibrations. Hirshfeld's charges and spins rest on spherical, spin-restricted Hartree–Fock atoms in their ground configurations, with fractional fillings.", "search": "A neutral's shapes, conformers and spins were searched with the learned potential OrbMol-v2, and then with DFT. Each ion was relaxed in its likely spins, first in def2-SVP, from the neutral's structure, from forms that the potential proposed and, with up to 8 atoms, from stretched and bent ones. It's the lowest form that any start reached, even if its bonds changed. Other isomers weren't searched for, and may lie lower.", "energies": "Differences of single points on those structures, with all electrons and scalar relativity (X2C), in x2c-TZVPPall with diffuse s, p and d functions (on H, x2c-TZVPall with a diffuse s). Each electronic state is the lowest found in ωB97X-D3(BJ), and the other methods start from it. Open shells are unrestricted, and so is a singlet where that was found to lower it. The main method is ωB97M-V, whose VV10 term is added after convergence, and B2GP-PLYP is a double hybrid. Each species has the spin that is lowest in ωB97M-V, unless all three other functionals put another lower. PBE0, and r²SCAN more so, tend to spread a hole or an extra electron too widely, which makes such ions too stable. An anion counts only if it holds its electron, in ωB97M-V and at its own structure, since the energy of one that doesn't depends on the basis.", "CCSD(T)": "On BHandHLYP's determinant of the same state, in x2c-QZVPPall with diffuse s to f functions (on H, x2c-TZVPPall with diffuse s and p). The empty orbitals are cut to the natural ones with fillings over about 10⁻⁴, and MP2 adds the rest. The valence is correlated, with the outer core of groups 1 to 12 and the filled d shell of groups 13 and 14. It isn't extrapolated to a complete basis.", "shared_terms": "Every method's value includes the same spin–orbit shift, from two-component X2C with Boettger's screening, in a split-valence basis, with 30% exact and 70% non-collinear Slater exchange, whose spin part is scaled where a transition metal's spin would otherwise change. In tests that scaling itself lowered a state by up to 0.14 eV (2% of an ionisation energy), and which states had it isn't recorded. The shift can also miss much of a degenerate level's lowering, which matters most in small radicals of heavy metals. Adiabatic values and thresholds are for 0 K, with the same unscaled zero-point energies. Vertical ones have none. An affinity is positive where the anion lies below the neutral.", "neutrals_whose_search_was_refined_in_PBE0-D3(BJ)_in_dft": ["ScCl2(NHMe)", "ScCl2", "NHMe"]}, "checks_against_measurements": ["On 24 measured vertical ionisation energies of transition metals' compounds (d⁰ and d¹⁰ halides and oxides, metallocenes and two carbonyls), ωB97M-V is off by a mean of 0.22 eV (2.3%), which passes the limit of 5% that was set beforehand, as do its trends. It had no case like this one, so this counts as unchecked.", "On 23 measured adiabatic ionisation energies of transition metals' compounds (small oxides, carbonyls, Cp compounds and three monofluorides), ωB97M-V is off by a mean of 0.22 eV (2.9%), which passes the limit of 5% that was set beforehand, as do its trends. It had no case like this one, so this counts as unchecked.", "On 36 measured adiabatic electron affinities of transition metals' compounds (mostly oxides and carbonyls, with only two halides), ωB97M-V is off by a mean of 0.20 eV (9.8%), which passes the limit of 12% that was set beforehand, as do its trends. It had no case like this one, so this counts as unchecked.", "On 14 measured vertical detachment energies (two thirds of them of metal halides' closed-shell anions), ωB97M-V is off by a mean of 0.13 eV (2.7%), but that is too few to judge. It gave no value for 1 more. Its mean signed error is -2.0%, and its largest is 0.22 eV. Its differences between related molecules are 17% off, and 5 of the 5 that are clearly not zero have the right sign. The other methods' mean errors are PBE0-D3(BJ) 11.1% on 14, r²SCAN-D4 15.0% on 14, B2GP-PLYP-D3(BJ) 5.4% on 14, CCSD(T) 1.2% on 14.", "On 16 measured thresholds of dissociative ionisation (of halomethanes, three hydrides and three carbonyls), ωB97M-V is off by a mean of 0.25 eV (2.1%), which passes the limit of 3% that was set beforehand, as do its trends. It had no case like this one, so this counts as unchecked.", "Vertical affinities and the other thresholds have no check of their own."], "check_of_the_search": "120 of these molecules, of up to 25 atoms, were drawn at random and calculated again from other starts, with twice the search. Of 63 main-group ones, 59 kept their ionisation energies and adiabatic affinity within 0.05 eV (about 0.5% of an ionisation energy), and in 1 a value changed by over 0.2 eV or only one search found the ion. Of 57 with a transition metal, 54 kept their ionisation energies and adiabatic affinity within 0.05 eV (about 0.5% of an ionisation energy), and in none a value changed by over 0.2 eV or only one search found the ion.", "check_in_a_second_code": "Psi4 1.11 repeated ωB97M-V's single points for 56 small molecules drawn at random, from its own first guess and with no search for the electronic state. Of 99 adiabatic ionisation energies and affinities, 88 agree within 0.02 eV (about 0.2% of an ionisation energy, or 1% of an affinity), and 9 differ by over 0.1 eV. In 8 of those Psi4's total energies are the higher, as they would be if it stopped in a higher state. The median difference is 0.3 meV. ", "doubts": ["Some of these results are doubtful; see the notes after them."], "ionisation": {"vertical_ionisation_energy": {"eV": {"ωB97M-V": 9.42, "PBE0-D3(BJ)": 9.29, "r²SCAN-D4": 9.22, "B2GP-PLYP-D3(BJ)": 9.44, "CCSD(T)": 9.52}, "agreement": "They agree on its sign, and span 0.30 eV (3% of ωB97M-V's).", "of_which_eV": {"spin–orbit": 0.0}}, "adiabatic_ionisation_energy": {"eV": {"ωB97M-V": 8.7, "PBE0-D3(BJ)": 8.58, "r²SCAN-D4": 8.5, "B2GP-PLYP-D3(BJ)": 8.72, "CCSD(T)": 8.79}, "agreement": "They agree on its sign, and span 0.29 eV (3% of ωB97M-V's).", "of_which_eV": {"zero-point": -0.04, "spin–orbit": 0.0}}, "the_ion's_relaxation_from_the_neutral's_structure_in_ωB97M-V_eV": -0.68, "the_orbital_that_is_emptied_in_ωB97M-V": {"percent_on": {"N 2p": 73, "Sc 3d": 10, "H 1s": 10}, "rms_radius_Å": 1.4, "without_that_electron_it_is_a": "doublet"}}, "attachment": {"vertical_electron_affinity": {"eV": {"ωB97M-V": 0.82, "PBE0-D3(BJ)": 0.88, "r²SCAN-D4": 0.89, "B2GP-PLYP-D3(BJ)": 0.78, "CCSD(T)": 0.8}, "agreement": "They agree on its sign, and span 0.11 eV (13% of ωB97M-V's).", "of_which_eV": {"spin–orbit": 0.0}}, "adiabatic_electron_affinity": {"eV": {"ωB97M-V": 1.1, "PBE0-D3(BJ)": 1.09, "r²SCAN-D4": 1.1, "B2GP-PLYP-D3(BJ)": 0.99, "CCSD(T)": 0.99}, "agreement": "They agree on its sign, and span 0.11 eV (10% of ωB97M-V's).", "of_which_eV": {"zero-point": 0.05, "spin–orbit": 0.0}}, "anion's_vertical_detachment_energy": {"eV": {"ωB97M-V": 1.3, "PBE0-D3(BJ)": 1.3, "r²SCAN-D4": 1.28, "B2GP-PLYP-D3(BJ)": 1.18, "CCSD(T)": 1.2}, "agreement": "They agree on its sign, and span 0.12 eV (9% of ωB97M-V's).", "of_which_eV": {"spin–orbit": 0.0}}, "the_ion's_relaxation_from_the_neutral's_structure_in_ωB97M-V_eV": -0.23, "the_extra_electron's_orbital_in_the_relaxed_anion_in_ωB97M-V": {"percent_on": {"Sc 3d": 56, "Sc 4s": 29, "beyond the free atoms' filled and partly filled shells": 15}, "rms_radius_Å": 1.8, "without_that_electron_it_is_a": "singlet"}}, "breaking": {"a_threshold_is": "The least energy that an electron has to bring, for two parts at rest in their lowest forms. An ion can appear later than that, since no barrier or rate of breaking is calculated, and attachment happens only at the molecule's resonances, which aren't calculated either. A negative threshold means that the step gives out energy. To break a bond into neutrals or an ion pair, an electron usually has to excite the molecule first, which can take several eV more than the energy given. Only the breaks that are listed were calculated, and another, such as one within a ligand or the loss of H2 or HX, may need less.", "breaks": [{"parts": [{"species": "ScCl(NHMe)", "name": "chloro(methylamido)scandium", "spins": {"ScCl(NHMe)": "doublet", "ScCl(NHMe)⁺": "singlet", "ScCl(NHMe)⁻": "singlet"}, "in_ωB97M-V_eV": {"adiabatic ionisation energy": 6.16, "adiabatic electron affinity": 1.03}}, {"species": "Cl", "name": "chlorine atom", "spins": {"Cl": "doublet", "Cl⁺": "triplet", "Cl⁻": "singlet"}, "in_ωB97M-V_eV": {"adiabatic ionisation energy": 12.99, "adiabatic electron affinity": 3.59}}], "thresholds": [{"bond dissociation energy at 0 K": "ScCl2(NHMe) → ScCl(NHMe) + Cl", "eV": {"ωB97M-V": 5.38, "PBE0-D3(BJ)": 5.33, "r²SCAN-D4": 5.45, "B2GP-PLYP-D3(BJ)": 5.41, "CCSD(T)": 5.43}, "agreement": "They agree on its sign, and span 0.12 eV (2% of ωB97M-V's).", "of_which_eV": {"zero-point": -0.06, "spin–orbit": -0.04}}, {"dissociative ionisation": "e⁻ + ScCl2(NHMe) → ScCl(NHMe)⁺ + Cl + 2 e⁻", "eV": {"ωB97M-V": 11.54, "PBE0-D3(BJ)": 11.48, "r²SCAN-D4": 11.48, "B2GP-PLYP-D3(BJ)": 11.59, "CCSD(T)": 11.65}, "agreement": "They agree on its sign, and span 0.17 eV (1% of ωB97M-V's).", "of_which_eV": {"zero-point": -0.04, "spin–orbit": -0.04}, "dissociation_energy_of_ScCl2(NHMe)⁺_into_these_in_ωB97M-V_eV": 2.84}, {"dissociative ionisation": "e⁻ + ScCl2(NHMe) → ScCl(NHMe) + Cl⁺ + 2 e⁻", "eV": {"ωB97M-V": 18.37, "PBE0-D3(BJ)": 18.3, "r²SCAN-D4": 18.48, "B2GP-PLYP-D3(BJ)": 18.29, "CCSD(T)": 18.34}, "agreement": "They agree on its sign, and span 0.19 eV (1% of ωB97M-V's).", "of_which_eV": {"zero-point": -0.06, "spin–orbit": -0.01}, "dissociation_energy_of_ScCl2(NHMe)⁺_into_these_in_ωB97M-V_eV": 9.67}, {"dissociative attachment": "e⁻ + ScCl2(NHMe) → ScCl(NHMe)⁻ + Cl", "eV": {"ωB97M-V": 4.35, "PBE0-D3(BJ)": 4.44, "r²SCAN-D4": 4.66, "B2GP-PLYP-D3(BJ)": 4.4, "CCSD(T)": 4.25}, "agreement": "They agree on its sign, and span 0.41 eV (9% of ωB97M-V's).", "of_which_eV": {"zero-point": -0.09, "spin–orbit": -0.04}, "dissociation_energy_of_ScCl2(NHMe)⁻_into_these_in_ωB97M-V_eV": 5.45}, {"dissociative attachment": "e⁻ + ScCl2(NHMe) → ScCl(NHMe) + Cl⁻", "eV": {"ωB97M-V": 1.8, "PBE0-D3(BJ)": 1.81, "r²SCAN-D4": 1.88, "B2GP-PLYP-D3(BJ)": 1.9, "CCSD(T)": 1.91}, "agreement": "They agree on its sign, and span 0.11 eV (6% of ωB97M-V's).", "of_which_eV": {"zero-point": -0.06, "spin–orbit": 0.0}, "dissociation_energy_of_ScCl2(NHMe)⁻_into_these_in_ωB97M-V_eV": 2.9}, {"ion pair": "e⁻ + ScCl2(NHMe) → ScCl(NHMe)⁺ + Cl⁻ + e⁻", "eV": {"ωB97M-V": 7.96, "PBE0-D3(BJ)": 7.96, "r²SCAN-D4": 7.91, "B2GP-PLYP-D3(BJ)": 8.08, "CCSD(T)": 8.13}, "agreement": "They agree on its sign, and span 0.22 eV (3% of ωB97M-V's).", "of_which_eV": {"zero-point": -0.04, "spin–orbit": 0.0}}]}, {"parts": [{"species": "ScCl2", "name": "scandium dichloride", "spins": {"ScCl2": "doublet", "ScCl2⁺": "singlet", "ScCl2⁻": "singlet"}, "in_ωB97M-V_eV": {"adiabatic ionisation energy": 7.17, "adiabatic electron affinity": 1.57}}, {"species": "NHMe", "name": "methylaminyl radical", "spins": {"NHMe": "doublet", "NHMe⁺": "singlet", "NHMe⁻": "singlet"}, "in_ωB97M-V_eV": {"adiabatic ionisation energy, to NHMe⁺ (rearranged)": 5.94, "adiabatic electron affinity": 0.39}, "notes": ["NHMe⁺ has 1 stretched or broken C–H bond (2.00 Å) and 1 new N–H contact at a bonding distance (1.02 Å).", "In the search's def2-SVP, the lowest form with the neutral's bonds is a triplet 3.9 eV higher, which may not be a minimum."]}], "thresholds": [{"bond dissociation energy at 0 K": "ScCl2(NHMe) → ScCl2 + NHMe", "eV": {"ωB97M-V": 4.04, "PBE0-D3(BJ)": 4.09, "r²SCAN-D4": 4.04, "B2GP-PLYP-D3(BJ)": 4.29, "CCSD(T)": 4.49}, "agreement": "They agree on its sign, and span 0.45 eV (11% of ωB97M-V's).", "of_which_eV": {"zero-point": -0.14, "spin–orbit": 0.0}}, {"dissociative ionisation": "e⁻ + ScCl2(NHMe) → ScCl2⁺ + NHMe + 2 e⁻", "eV": {"ωB97M-V": 11.21, "PBE0-D3(BJ)": 11.1, "r²SCAN-D4": 10.97, "B2GP-PLYP-D3(BJ)": 11.3, "CCSD(T)": 11.41}, "agreement": "They agree on its sign, and span 0.44 eV (4% of ωB97M-V's).", "of_which_eV": {"zero-point": -0.12, "spin–orbit": 0.0}, "dissociation_energy_of_ScCl2(NHMe)⁺_into_these_in_ωB97M-V_eV": 2.51}, {"dissociative ionisation": "e⁻ + ScCl2(NHMe) → ScCl2 + NHMe⁺ (rearranged) + 2 e⁻", "eV": {"ωB97M-V": 9.98, "PBE0-D3(BJ)": 10.18, "r²SCAN-D4": 10.23, "B2GP-PLYP-D3(BJ)": 10.25, "CCSD(T)": 10.45}, "agreement": "They agree on its sign, and span 0.47 eV (5% of ωB97M-V's).", "of_which_eV": {"zero-point": 0.01, "spin–orbit": 0.0}, "dissociation_energy_of_ScCl2(NHMe)⁺_into_these_in_ωB97M-V_eV": 1.29}, {"dissociative attachment": "e⁻ + ScCl2(NHMe) → ScCl2⁻ + NHMe", "eV": {"ωB97M-V": 2.47, "PBE0-D3(BJ)": 2.59, "r²SCAN-D4": 2.6, "B2GP-PLYP-D3(BJ)": 2.67, "CCSD(T)": 2.73}, "agreement": "They agree on its sign, and span 0.26 eV (11% of ωB97M-V's).", "of_which_eV": {"zero-point": -0.15, "spin–orbit": 0.0}, "dissociation_energy_of_ScCl2(NHMe)⁻_into_these_in_ωB97M-V_eV": 3.57}, {"dissociative attachment": "e⁻ + ScCl2(NHMe) → ScCl2 + NHMe⁻", "eV": {"ωB97M-V": 3.65, "PBE0-D3(BJ)": 3.82, "r²SCAN-D4": 3.78, "B2GP-PLYP-D3(BJ)": 3.93, "CCSD(T)": 4.05}, "agreement": "They agree on its sign, and span 0.40 eV (11% of ωB97M-V's).", "of_which_eV": {"zero-point": -0.19, "spin–orbit": 0.0}, "dissociation_energy_of_ScCl2(NHMe)⁻_into_these_in_ωB97M-V_eV": 4.76}, {"ion pair": "e⁻ + ScCl2(NHMe) → ScCl2⁻ + NHMe⁺ (rearranged) + e⁻", "eV": {"ωB97M-V": 8.42, "PBE0-D3(BJ)": 8.68, "r²SCAN-D4": 8.79, "B2GP-PLYP-D3(BJ)": 8.62, "CCSD(T)": 8.69}, "agreement": "They agree on its sign, and span 0.37 eV (4% of ωB97M-V's).", "of_which_eV": {"zero-point": 0.0, "spin–orbit": 0.0}}]}], "notes": ["In ωB97M-V the lowest dissociative ionisation here is e⁻ + ScCl2(NHMe) → ScCl2 + NHMe⁺ (rearranged) + 2 e⁻, at 9.98 eV. It's the lowest in the other methods too.", "Of the thresholds given, the lowest whose ion keeps its own bonds is e⁻ + ScCl2(NHMe) → ScCl2⁺ + NHMe + 2 e⁻, at 11.21 eV.", "In ωB97M-V the lowest dissociative attachment here is e⁻ + ScCl2(NHMe) → ScCl(NHMe) + Cl⁻, at 1.80 eV. It's the lowest in the other methods too."]}, "structures": [{"species": "ScCl2(NHMe)", "spin": "singlet", "in_ωB97X-D3(BJ)": {"parts": [{"part": "Sc", "count": 1, "Hirshfeld_charge_e": 0.7}, {"part": "Cl", "count": 2, "distances_Å": {"Sc–Cl": 2.306}, "Hirshfeld_charge_e": -0.28}, {"part": "NHMe", "count": 1, "distances_Å": {"Sc–N": 1.933}, "Hirshfeld_charge_e": -0.15}], "angles_degrees": {"Cl–Sc–Cl": [129], "Cl–Sc–N": [115, 116]}, "zero_point_energy_eV": 1.532, "atoms_Å": "Sc 0.000 0.000 0.000; Cl -1.828 -1.364 0.338; Cl 0.422 2.087 0.894; C 2.587 -0.085 -1.642; N 1.341 -0.706 -1.200; H 2.689 0.901 -1.182; H 2.610 0.052 -2.728; H 3.462 -0.677 -1.352; H 1.221 -1.623 -1.618"}}, {"species": "ScCl2(NHMe)⁺", "spin": "doublet", "⟨S²⟩_in_ωB97M-V": 0.75, "starts_relaxed": {"by the learned potential": 22, "by DFT": 2}, "in_ωB97X-D3(BJ)": {"parts": [{"part": "Sc", "count": 1, "Hirshfeld_charge_e": 0.88, "Hirshfeld_spin": 0.05}, {"part": "Cl", "count": 2, "distances_Å": {"Sc–Cl": 2.217}, "Hirshfeld_charge_e": -0.14, "Hirshfeld_spin": 0.0}, {"part": "NHMe", "count": 1, "distances_Å": {"Sc–N": 2.202}, "Hirshfeld_charge_e": 0.41, "Hirshfeld_spin": 0.95}], "angles_degrees": {"Cl–Sc–Cl": [124], "Cl–Sc–N": [106, 107]}, "zero_point_energy_eV": 1.492, "atoms_Å": "Sc 0.000 0.000 0.000; Cl -1.533 1.345 -0.869; Cl -0.468 -1.951 0.955; C 2.207 -1.633 -1.769; N 1.480 -0.418 -1.576; H 2.070 -2.322 -0.939; H 3.271 -1.411 -1.934; H 1.864 -2.102 -2.707; H 1.648 0.236 -2.345"}}, {"species": "ScCl2(NHMe)⁻", "spin": "doublet", "⟨S²⟩_in_ωB97M-V": 0.75, "starts_relaxed": {"by the learned potential": 22, "by DFT": 2}, "in_ωB97X-D3(BJ)": {"parts": [{"part": "Sc", "count": 1, "Hirshfeld_charge_e": 0.2, "Hirshfeld_spin": 0.93}, {"part": "Cl", "count": 2, "distances_Å": {"Sc–Cl": 2.419}, "Hirshfeld_charge_e": -0.41, "Hirshfeld_spin": 0.02}, {"part": "NHMe", "count": 1, "distances_Å": {"Sc–N": 2.041}, "Hirshfeld_charge_e": -0.37, "Hirshfeld_spin": 0.03}], "angles_degrees": {"Cl–Sc–Cl": [128], "Cl–Sc–N": [116]}, "zero_point_energy_eV": 1.478, "atoms_Å": "Sc 0.000 0.000 0.000; Cl -0.389 2.379 0.197; Cl -1.094 -1.782 1.216; C 2.250 0.256 -2.201; N 1.427 -0.571 -1.343; H 2.003 1.312 -2.040; H 2.100 0.061 -3.277; H 3.332 0.155 -2.006; H 1.644 -1.550 -1.483"}}], "notes_on_the_results": {"doubts": ["ωB97M-V is 0.46 eV from CCSD(T) for e⁻ + ScCl2(NHMe) → ScCl2 + NHMe⁺ (rearranged) + 2 e⁻ (and over 0.35 eV for 2 more thresholds), so the main value is unsure.", "In the reference determinant of CCSD(T), ScCl2⁻ is a mixture of spins (⟨S²⟩ is 0.34, against 0.00 for a pure singlet), which makes CCSD(T) less sure."]}, "run_times": ["ωB97X-D3(BJ) relaxations of a neutral species, with its vibrations, and its single points in four functionals and with spin–orbit coupling, and its ions at that structure, its Hartree–Fock orbitals and its dipole in small fields, in PySCF, 5 runs (1 to 9 atoms): 20 to 1,990 s each on 4 vCPUs (AMD EPYC).", "CCSD(T) in a quadruple-zeta basis, in PySCF, 6 runs (9 atoms): 218 to 1,878 s each on 16 vCPUs (AMD EPYC, Intel Xeon).", "search over the ions' shapes, conformers and spins, with the learned potential OrbMol-v2, 4 runs (3 to 9 atoms): 20 to 38 s each on 4 vCPUs (AMD EPYC).", "ωB97X-D3(BJ) relaxations of a cation, with its vibrations, and its single points in four functionals and with spin–orbit coupling, in PySCF, 5 runs (1 to 9 atoms): 14 to 1,036 s each on 4 vCPUs (AMD EPYC).", "ωB97X-D3(BJ) relaxations of an anion, with its vibrations, and its single points in four functionals and with spin–orbit coupling, in PySCF, 5 runs (1 to 9 atoms): 13 to 2,710 s each on 4 vCPUs (AMD EPYC).", "search over shapes, conformers and spins, with the learned potential OrbMol-v2 (8 atoms): 23 s on 4 vCPUs (AMD EPYC).", "CCSD(T) in a quadruple-zeta basis, in PySCF, 9 runs (3 to 8 atoms): 49 to 900 s each on 8 vCPUs (AMD EPYC, Intel Xeon).", "CCSD(T) in a quadruple-zeta basis, in PySCF, 6 runs (1 to 6 atoms): 6 to 38 s each on 4 vCPUs (AMD EPYC)."]}